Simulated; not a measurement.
{"property": "XPS core-level shifts at a defect", "host": "wurtzite GaN", "formula": "GaN", "space_group": "P6_3mc", "defect": "As on a site of N next to Ge on a site of Ga", "symbol": "As_N–Ge_Ga(+1)", "charge": 1, "series": ["Core-level shifts of As in wurtzite GaN", "Core-level shifts of Ge in wurtzite GaN", "Core-level shifts of the host's atoms around a guest on a site of N next to Ge on a site of Ga in wurtzite GaN"], "method": "Every value is calculated by DFT, and not measured, in the plane-wave PAW program VASP 6.6.1. The cell has 156 sites, on a lattice from r²SCAN in our DFT code, with one mean-value k-point, a cutoff of 410 eV, a finer grid for the density than usual and the PAW files As_GW, Ga_d_GW, Ge_d_GW and N. The start is the lowest state of this charge in an earlier search of many sites, shapes and spins, in r²SCAN and HSE06. Its relaxation is in the meta-GGA r²SCAN, as a closed shell. That state's bonds, charges and core levels are used to choose at most three atoms, within 5.5 Å of the defect. On that structure, r²SCAN, the screened hybrid HSE06 and the GGA PBEsol give each one's binding energy as the difference of two total energies (ΔSCF), without and with a whole core hole. Its electron leaves the cell, the valence electrons relax, and the atoms and the other core electrons are held. The hole has no spin, and there is no spin–orbit coupling. Such an energy holds a constant of the PAW file, so only its shift is given, from a reference in the same supercell. Our own code aligns each cell with the perfect one by its far atoms' core levels, and takes out the potential of a charged defect's images, as Kumagai and Oba's point charges (Phys. Rev. B 89, 195205) in the crystal's calculated static permittivity. Bader charges are from critic2, with the smooth valence density summed in the whole density's basins, so they can differ from all-electron ones. The warm-ups start from neutral atoms' density, which in a charged cell draws a harmless warning from VASP's mixer (BRMIX).", "definitions": "A positive shift is to a higher binding energy. It's that between two peaks of one sample, with one Fermi level, in the limit of few defects. A defect that moves the Fermi level also moves all the peaks together, which isn't counted. A charged defect's own potential is counted, with no screening by free carriers or by a nearby defect of the other sign. The initial-state part is from the Kohn–Sham core level in the ground state, and the screening part is the rest, which is negative where the electrons screen the hole better than at the reference. The final state is the one that an SCF with a closed shell reached, and there are no satellites, widths or intensities. Few atoms lie beside a dilute defect, so a shift doesn't show that its peak could be seen. A small v is a vacancy.", "lab_check": "This method missed its lab check, whose mark was a mean miss of 25%. On 36 shifts of a host's atom with one or two known bonds changed, r²SCAN's mean miss was 0.63 eV, or 56% of the measured shifts' mean size (59% in HSE06 and 52% in PBEsol). Of the 34 that were measured at 0.3 eV or more, it gave 33 the right sign and 1 almost no shift, but it gave the smaller shift of Si–H in silicon the wrong sign. All are lines of O, C, Si, Ge or As, so no metal's line was checked, and none was measured at a lone defect in a bulk crystal. They are of the same bond at a surface, at an interface or in a film, where its strain, screening and charge differ. Our shift was too large in 13 of the 14 where our defect was charged (mostly O–H), and too small in 15 of the 22 where it was neutral. On 6 shifts between two forms of a guest, mostly in heavily doped or implanted samples, r²SCAN's mean miss was 2.55 eV (89%), with every sign right. Most of that miss is from two shifts in SiO₂ between forms of opposite charge, which it made about 2.5 times too large.", "known_error": "In our tests in r²SCAN, a cell about twice as large moved 35 shifts at 16 charged defects by a mean 0.02 eV (1.5% of their mean size) and at most 0.08, and 12 shifts at 6 neutral ones by a mean 0.04 eV (6%) and at most 0.15, at a deep defect in silicon. A cutoff of 600 eV with harder PAW files for the light elements moved 20 shifts by a mean 0.01 eV (0.7%). Like atoms' core levels in the perfect cells differ by up to 0.04 eV, and mostly by under 0.01, so a shift of under 0.1 eV means little. Searching 61 defects again, with three times the random moves, found a lower state at 7 of their 183 stable charges (4%).", "notes": ["This PAW file for As freezes the shallow 3d shell that holds the hole, which can put its shifts off, above all beside O or F. "], "lines": [{"line": "As 3d", "atom": "As1", "which": "the defect's own As", "neighbours_in_r²SCAN": "1 Ge at 2.24 Å and 3 Ga at 2.27 to 2.28 Å", "Bader_charge_in_r²SCAN_e": -0.83, "against": "the line of As_Ga(+2) in the same crystal", "shift_eV": {"r²SCAN": -4.22, "HSE06": -4.28, "PBEsol": -3.88}, "agreement_between_methods": "The three methods agree on the sign. They span 0.40 eV, or 10% of their mean size.", "parts_in_r²SCAN_eV": {"initial_state": -4.29, "screening": 0.07}, "alignment_and_images_included_in_r²SCAN_eV": -0.29, "reference_sites_in_r²SCAN": [{"neighbours": "4 N at 1.83 to 1.84 Å", "Bader_charge_e": 2.1}]}, {"line": "Ge 2p", "atom": "Ge2", "which": "the defect's own Ge", "neighbours_in_r²SCAN": "3 N at 1.88 Å and 1 As at 2.24 Å", "Bader_charge_in_r²SCAN_e": 1.67, "against": "the line of Ge_Ga(+1) in the same crystal", "shift_eV": {"r²SCAN": -0.36, "HSE06": -0.37, "PBEsol": -0.35}, "agreement_between_methods": "The three methods agree on the sign. They span 0.02 eV, or 6% of their mean size.", "parts_in_r²SCAN_eV": {"initial_state": -0.13, "screening": -0.23}, "alignment_and_images_included_in_r²SCAN_eV": 0.07, "reference_sites_in_r²SCAN": [{"neighbours": "4 N at 1.88 to 1.89 Å", "Bader_charge_e": 2.03}]}, {"line": "N 1s", "atom": "N4", "which": "the N whose bonds the defect changes most, or one of several such, which is on or near a site of its own, 1.9 Å from the nearest part of the defect", "neighbours_in_r²SCAN": "1 Ge at 1.88 Å and 3 Ga at 1.96 to 2.00 Å", "Bader_charge_in_r²SCAN_e": -1.6, "against": "the line of N in the perfect crystal", "shift_eV": {"r²SCAN": 0.87, "HSE06": 0.89, "PBEsol": 0.83}, "agreement_between_methods": "The three methods agree on the sign. They span 0.06 eV, or 7% of their mean size.", "parts_in_r²SCAN_eV": {"initial_state": 0.95, "screening": -0.08}, "alignment_and_images_included_in_r²SCAN_eV": 0.38, "reference_sites_in_r²SCAN": [{"neighbours": "4 Ga at 1.95 Å", "Bader_charge_e": -1.61}]}], "structure_in_r²SCAN": {"shape": "One As lies on a 4-fold site of N, with 1 Ge at 2.24 Å and 3 Ga at 2.27 to 2.28 Å. One Ge lies on a 4-fold site of Ga, with 3 N at 1.88 Å and 1 As at 2.24 Å. Those two atoms are 2.24 Å apart.", "largest_force_eV_per_Å": 0.02, "triplet_above_the_closed_shell_at_this_structure_and_k_point_eV": 3.08, "nearest_and_most_shifted_atoms": {"columns": "atom, x, y and z (Å from the defect's middle), Bader charge (e), and initial-state shift (eV; As 3d, Ga 2p, Ge 2p and N 1s) from its own site in the perfect crystal, or for one of the defect's own atoms from its reference", "rows": ["As1 -0.910 -0.525 -0.384 -0.83 -4.29", "Ge2 0.911 0.525 0.384 +1.67 -0.13", "N3 0.782 2.266 -0.307 -1.60 +0.94", "N4 2.355 -0.455 -0.309 -1.60 +0.95", "N5 0.768 0.446 2.261 -1.60 +0.94", "Ga6 -0.874 -2.647 0.419 +1.43 +0.55", "Ga7 -2.729 0.569 0.419 +1.43 +0.55", "Ga8 -0.877 -0.502 -2.663 +1.46 +0.54", "Ga9 3.981 0.443 0.318 +1.62 +0.42", "Ga10 2.368 3.230 0.317 +1.62 +0.42", "Ga11 2.351 -0.517 2.924 +1.62 +0.46", "Ga12 0.725 2.300 2.925 +1.62 +0.46", "Ga13 -0.889 3.168 0.318 +1.62 +0.54", "Ga14 2.297 -2.356 0.315 +1.62 +0.53", "Ga15 2.307 -0.489 -2.313 +1.62 +0.51", "Ga16 0.727 2.245 -2.310 +1.62 +0.51", "Ga17 -0.899 -0.516 2.858 +1.63 +0.63"]}, "references": {"As_Ga(+2)": "One As lies on a 4-fold site of Ga, with 4 N at 1.83 to 1.84 Å.", "Ge_Ga(+1)": "One Ge lies on a 4-fold site of Ga, with 4 N at 1.88 to 1.89 Å."}, "primitive_cell_Å": ["3.1839 0.0000 0.0000", "-1.5920 2.7574 0.0000", "0.0000 0.0000 5.1846"], "supercell_matrix": [[3, -1, 1], [-2, -3, 2], [1, -2, -2]], "nearest_image_Å": 12.6}, "run_times": ["r²SCAN relaxation in VASP, with core levels and a triplet's single point, 3 runs (156 atoms): 820 to 1,156 s each on 16 vCPUs (AMD EPYC, Intel Xeon).", "r²SCAN relaxation of the perfect cell in VASP, with core levels (156 atoms): 701 s on 16 vCPUs (AMD EPYC).", "r²SCAN single point in VASP, and its Bader charges in critic2, 4 runs (156 atoms): 404 to 809 s each on 16 vCPUs (AMD EPYC, Intel Xeon).", "r²SCAN single points without a core hole and with each, in VASP, from a semilocal warm-up, 4 runs (156 atoms): 970 to 1,492 s each on 16 vCPUs (AMD EPYC, Intel Xeon).", "HSE06 single point without a core hole, in VASP, from a semilocal warm-up, 4 runs (156 atoms): 2,065 to 3,015 s each on 16 vCPUs (AMD EPYC, Intel Xeon).", "HSE06 single point with a core hole, in VASP, from a semilocal warm-up, 6 runs (156 atoms): 1,604 to 2,949 s each on 16 vCPUs (AMD EPYC, Intel Xeon).", "PBEsol single points without a core hole and with each, in VASP, from a semilocal warm-up, 4 runs (156 atoms): 443 to 785 s each on 16 vCPUs (AMD EPYC, Intel Xeon).", "PBEsol single point without a core hole, in VASP, from a semilocal warm-up (156 atoms): 181 s on 16 vCPUs (Intel Xeon)."]}